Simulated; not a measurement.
{"formula": "MnPtZn4", "space_group": "Cmmm", "property": "altermagnetism and spin splitting", "method": {"name": "r²SCAN", "program": "dft", "known_error": "Its classing of a given order agreed with a second analysis for all 137 antiferromagnets in our tests, so it is as sure as the calculated order and structure."}, "notes": ["The values leave out spin–orbit coupling.", "The remaining notes are on the crystal's structure and ground state.", "r²SCAN can give a metal moments that are too large, or that the real one lacks, and can choose the wrong order."], "caution": "The crystal's structure or ground state is in some doubt; see the notes after the results.", "structure": {"cell": {"a": 3.888, "b": 11.484, "c": 3.817}, "sites": [["Mn", "2a", 0, 0, 0], ["Pt", "2c", 0.5, 0, 0.5], ["Zn", "4i", 0, 0.3315, 0], ["Zn", "4j", 0, 0.1633, 0.5]], "relaxed_in": "r²SCAN", "starting_structure": "a calculated one from the Alexandria database"}, "values": {"is_altermagnet": false, "largest_spin_moment_within_a_sphere_μB": 3.93}, "ground_state": {"method": "r²SCAN", "program": "dft", "energy_above_hull_meV_per_atom": 45, "magnetic_order": "antiferromagnetic"}, "notes_on_the_results": {"notes": ["In the calculated order, spins are parallel out to 3.82 Å, and opposed in all of the Mn–Mn pairs at 3.89 Å and in all at 5.45 Å. The real crystal's pattern can be another.", "It isn't an altermagnet, since a translation takes one spin's atoms to the other's, which makes the two spins' bands the same at every k-point. None of the orders that were searched is one.", "The remaining notes are on the crystal's structure and ground state.", "In its magnetic order, a distortion strains the crystal by up to 0.3%, which is averaged out in the structure that is given."]}}